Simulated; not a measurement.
{"formula": "ScTiCo4Al2", "space_group": "P4/mmm", "property": "electric field gradients and quadrupole couplings", "method": {"name": "r²SCAN", "program": "dft", "known_error": "In our tests on 74 crystals, none a known magnet or with a U, 83 quadrupole couplings lay typically 10% from the measured ones, but small ones can be far off, and in four salts with nearly degenerate d orbitals Fe's Mössbauer splittings were mostly 1.6 to 3 times too large."}, "notes": ["The gradients are for atoms at rest. Vzz is the tensor's principal value of largest size. A coupling is the size of eQVzz/h, for the isotope's tabulated quadrupole moment Q (Stone, IAEA, INDC(NDS)-0833, 2021). A site's number counts its element's sites in the structure's order.", "The gradients are those of the magnetic state, whose order, uneven filling of the orbitals or slight distortion can give a site a gradient or an asymmetry that the structure's symmetry forbids. Where it makes a site's atoms differ, the largest is given. An NQR line leaves out the hyperfine field of that order, which would split it.", "The remaining notes are on the crystal's structure and ground state.", "r²SCAN can give a metal moments that are too large, or that the real one lacks, and can choose the wrong order."], "caution": "Some of these results are doubtful; see the notes after them.", "values": {"sites": {"Sc": {"Vzz_1e21_V_per_m2": 0.26, "asymmetry": 0.21, "isotope": "45Sc", "quadrupole_coupling_size_MHz": 1.38, "highest_NQR_line_MHz": 0.295}, "Ti": {"Vzz_1e21_V_per_m2": 0.37, "asymmetry": 0.83, "isotope": "49Ti", "quadrupole_coupling_size_MHz": 2.24, "highest_NQR_line_MHz": 0.443}, "Co": {"Vzz_1e21_V_per_m2": 0.34, "asymmetry": 0.55, "isotope": "59Co", "quadrupole_coupling_size_MHz": 3.47, "highest_NQR_line_MHz": 0.72}, "Al1": {"Vzz_1e21_V_per_m2": 0.25, "asymmetry": 0.47, "Vzz_axis": "at right angles to c", "isotope": "27Al", "quadrupole_coupling_size_MHz": 0.899, "highest_NQR_line_MHz": 0.259}, "Al2": {"Vzz_1e21_V_per_m2": -0.16, "asymmetry": 0.67, "Vzz_axis": "at right angles to c", "isotope": "27Al", "quadrupole_coupling_size_MHz": 0.561, "highest_NQR_line_MHz": 0.157}}}, "structure": {"cell": {"a": 4.145, "c": 5.949}, "sites": [["Sc", "1a", 0, 0, 0], ["Ti", "1d", 0.5, 0.5, 0.5], ["Co", "4i", 0, 0.5, 0.2609], ["Al", "1b", 0, 0, 0.5], ["Al", "1c", 0.5, 0.5, 0]], "relaxed_in": "r²SCAN", "starting_structure": "a guess, made by putting other elements into another crystal's structure, and relaxing or resizing it with learned potentials"}, "ground_state": {"method": "r²SCAN", "program": "dft", "energy_above_hull_meV_per_atom": 0, "magnetic_order": "antiferromagnetic"}, "notes_on_the_results": {"notes": ["At Al2, a coarser mesh of k-points changes the gradient by 6%.", "By Löwdin's projections, Al1's p orbital along the axis of Vzz holds 0.90 electrons, and the two across it 0.93 each on average; Al2's p orbital along the axis of Vzz holds 0.93 electrons, and the two across it 0.92 each on average. These counts move charge from anions to cations, so they compare only between sites with like neighbours, and to about 0.03 electron. In our tests an imbalance of under 0.2 electron followed the gradient poorly.", "At Sc, Ti and Co, a coarser mesh of k-points may change the gradient by up to a quarter, or by 0.04 × 10²¹ V/m² where it is small.", "Where the asymmetry is near 1, Vzz's sign and axis say little.", "The remaining notes are on the crystal's structure and ground state.", "In its magnetic order, a distortion strains the crystal by up to 1.1%, which is averaged out in the structure that is given."]}, "run_times": {"this_property": ["r²SCAN single point with electric field gradients, 2 runs (16 atoms, spin-polarised): 58 s (432 k-points) and 1.8 min (896 k-points) on 16 vCPUs (AMD EPYC).", "r²SCAN single point (16 atoms, 432 k-points, spin-polarised): 83 s on 16 vCPUs (AMD EPYC).", "Together these used 66 vCPU-minutes."]}}